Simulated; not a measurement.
{"formula": "YSc2Ni2", "space_group": "P4/mbm", "property": "orbital make-up of the electronic states", "method": {"name": "r²SCAN, with Löwdin's projections of the states", "program": "our DFT code", "known_error": "In our tests on 61 crystals, our DFT code and VASP agreed within 0.05 eV on a centre and 1 point on a share nine times in ten, but another choice of orbitals often changes a share by 10 to 60% of itself, and typically moves a centre by 0.1 eV, or by 0.3 for an early metal's d and 0.7 for a metal's p."}, "notes": ["Our DFT code projects the states on free atoms' orbitals, made orthogonal by Löwdin's method, and our own script averages over energy, so counts and shares are approximate.", "A shell's centre is the mean energy of the middle 80% of its filled states, over all its element's atoms, and its marks are the means around their 10% and 90% points. Its count includes its share of the bonds, so a formally empty shell has one too.", "Energies are from the Fermi level, and states are counted down to −12 eV, or −17 for Y 4d and Sc 3d. A shell may have gaps between its marks, so its centre is a mean and needn't be a level. Weight in a distant band can pull a mark far out, and the centre too.", "Densities of states are of both spins, and are converged to about 5%, except beside narrow peaks and in dips. Those at the Fermi level are averaged over about 0.1 eV, so beside a steep edge they take in its tail.", "The rest of the states lies in shells that aren't named, such as most elements' outer s, or in no orbital, as between the atoms. Most metals' empty p shells aren't projected on, so their neighbours' counts and shares take in part of that weight.", "The d shells of Y and Sc are wide enough to take in part of the neighbours' states, so their weight in the filled states and at the Fermi level can be too high."], "values": {"filled_shells": {"Y 4d": {"electrons_per_atom": 2.4, "centre_eV": -1.74, "lower_mark_eV": -3.4, "upper_mark_eV": -0.2}, "Sc 3d": {"electrons_per_atom": 1.8, "centre_eV": -1.81, "lower_mark_eV": -3.3, "upper_mark_eV": -0.2}, "Ni 3d": {"electrons_per_atom": 8.9, "centre_eV": -1.99, "lower_mark_eV": -2.7, "upper_mark_eV": -1.2}}, "states_at_the_fermi_level_per_eV_per_atom": 0.92, "mean_states_per_eV_per_atom_in_ranges_from_the_fermi_level": {"−1.5 to 0 eV": 1.05, "−0.3 to 0 eV": 0.91, "0 to 0.3 eV": 1.05, "0 to 1.5 eV": 1.29}, "shares_at_the_fermi_level_percent": {"Sc 3d": 39, "Y 4d": 26, "Ni 3d": 16, "the rest": 20}, "states_at_the_fermi_level_per_eV_per_atom_of_its_element": {"Y 4d": 1.18, "Sc 3d": 0.89, "Ni 3d": 0.36}}, "structure": {"cell": {"a": 7.18, "c": 3.711}, "sites": [["Y", "2a", 0, 0, 0], ["Sc", "4h", 0.1564, 0.6564, 0.5], ["Ni", "4g", 0.3752, 0.8752, 0]], "relaxed_in": "r²SCAN", "starting_structure": "a calculated one from the Alexandria database"}, "ground_state": {"method": "r²SCAN", "program": "our DFT code", "energy_above_hull_meV_per_atom": 109, "magnetic_order": "none"}, "notes_on_the_results": {"notes": ["Within 1.5 eV of the Fermi level the density of states, per eV and atom and averaged over about 0.1 eV, is highest (3.30) at −1.45 eV. It stays above half of that from −2.83 to −1.32 eV, which reaches beyond those 1.5 eV. Within 1.5 eV of the Fermi level it is lowest (0.38) at −0.80 eV."]}, "run_times": {"this_property": ["Our DFT code, r²SCAN single point with density of states (10 atoms, 250 k-points, 1,458-point k-mesh for the density of states): 22 s on 16 vCPUs (Intel Xeon)."]}}